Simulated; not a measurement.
{"formula": "VFe2B4", "space_group": "Immm", "property": "plasma frequency and Fermi velocity", "method": {"name": "r²SCAN", "program": "The DFT code and BoltzTraP2 26.3.1", "known_error": "In our tests on 28 metals, its plasma frequencies missed the measured ones by 13% in the median and were mostly too high, most of all in the magnets Fe and FeSn, at 1.7 and 2.6 times the measured."}, "notes": ["BoltzTraP2 interpolated the bands from 749 irreducible k-points. The sums over the Fermi surface are at 300 K, without spin–orbit coupling. The plasma frequency is Drude's, unscreened. All electrons are taken to have one mean free path λ, which isn't calculated. Correlations that make electrons heavier are left out.", "These are the figures of the magnetic order that is given, and can change much with that order.", "The remaining notes are on the crystal's structure and ground state.", "r²SCAN puts the magnetic metals Cr, Fe and Co too low in energy beside many of their compounds, so one that has been made can seem unstable, most of all where that element is among its competing phases.", "r²SCAN can give a metal moments that are too large, or that the real one lacks, and can choose the wrong order."], "caution": "The crystal's structure or ground state is in some doubt; see the notes after the results.", "values": {"plasma_frequency_eV": 2.56, "rms_fermi_velocity_1e5_m_per_s": 2.3, "resistivity_times_mean_free_path_1e-16_ohm_m2": 18.6, "lowest_plasma_frequency_eV": 2.05, "highest_plasma_frequency_eV": 3.04, "resistivity_times_mean_free_path_along_best_axis_1e-16_ohm_m2": 13.2, "resistivity_times_mean_free_path_along_worst_axis_1e-16_ohm_m2": 28.1}, "structure": {"cell": {"a": 2.94, "b": 2.986, "c": 12.708}, "sites": [["V", "2a", 0, 0, 0], ["Fe", "4j", 0.5, 0, 0.1864], ["B", "4i", 0, 0, 0.4321], ["B", "4j", 0.5, 0, 0.3577]], "relaxed_in": "r²SCAN", "starting_structure": "a calculated one, made by putting other elements into a structure from the Materials Project or the Crystallography Open Database and relaxing it with the learned potential PET-OMat"}, "ground_state": {"method": "r²SCAN", "program": "dft", "energy_above_hull_meV_per_atom": 3, "magnetic_order": "antiferromagnetic"}, "notes_on_the_results": {"notes": ["The plasma frequency is 3.04 eV along a, 2.49 along b and 2.05 along c, with a root mean square of 2.56. On their own k-mesh, these sums have 0.38 states per eV and atom at the Fermi level.", "The resistivity times λ is 13.2 × 10⁻¹⁶ Ω m² along a, 20.0 along b and 28.1 along c, with a harmonic mean of 18.6.", "The remaining notes are on the crystal's structure and ground state.", "In its magnetic order, a distortion shifts atoms by up to 0.04 Å, which is averaged out in the structure that is given."]}, "run_times": {"this_property": ["r²SCAN single point with band energies, 6 runs (28 atoms, 400 k-points, spin-polarised): from 41 s (bands at 111 k-points) to 97 s (bands at 320 k-points) on 16 vCPUs (AMD EPYC), summing to 6.2 min.", "BoltzTraP2, band interpolation and Boltzmann transport, 3 runs (28 atoms, 20 bands): from 6 s (241 irreducible k-points) to 10 s (749 irreducible k-points) on 4 vCPUs (AMD EPYC), summing to 23 s.", "Together these used 1.7 vCPU-hours."]}}